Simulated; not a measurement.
{"formula": "RbZnBe3F9", "space_group": "P-6c2", "property": "point defect", "of": {"defect": "interstitial H"}, "method": {"name": "r²SCAN supercell at one k-point, searched from several starting structures in PBEsol, corrected for its size, and set against HSE06's band edges", "program": "VASP 6.6.1, with our DFT code for the band edges and the permittivity, and pydefect 0.10.1 for the correction", "known_error": "Hydrogen's levels were 0.07 eV from measured ones on average in eight semiconductors, though in wide gaps it came out deep where a shallow state is also seen; formation energies were 0.5 eV off for Schottky and Frenkel pairs, nearly all in halides, and a like calculation of neutral oxygen vacancies was 0.8 eV off."}, "notes": ["Charges from +1 to −1 were calculated, in a supercell of 84 atoms whose images lie 9.7 Å apart. There, at one mean-value k-point, away from Γ, VASP relaxed 13 defect structures with PBEsol, and then, with r²SCAN, the best at each charge that the defect held. A relaxation stops, often at its first step in the second functional, once it is predicted to gain under 4 meV more in the first or 8 meV in the second, and that gain is counted. One that runs out of steps may have up to 50 meV left. The size correction (after Kumagai and Oba) uses a static permittivity of 4.3 to 5.1 by axis.", "Only its likeliest places were calculated, so a lower one may have been missed. Only the nearest neighbours are listed, so longer bonds may be left out. HSE06 often makes so wide a gap too narrow, by a few tenths of an eV or, in the widest, by over 2 eV, so levels may lie further from one edge or both than is given, and one just inside the true gap may be missed. The edges' error also passes into the formation energies of charged states, and of those with a shallow or localised carrier.", "The remaining notes are on the crystal's structure and ground state.", "The gap of a halide in r²SCAN is typically 25 to 35% too narrow, by our tests."], "structure": {"cell": {"a": 6.675, "c": 9.674}, "sites": [["Rb", "2a", 0, 0, 0], ["Zn", "2c", "1/3", "2/3", 0], ["Be", "6k", 0.4561, 0.0559, 0.25], ["F", "6k", 0.4249, 0.2766, 0.25], ["F", "12l", 0.0817, 0.4213, 0.1192]], "relaxed_in": "r²SCAN", "starting_structure": "a calculated one from the Materials Project"}, "values": {"host_band_gap_eV": 8.8, "stable_charges": [1, -1], "further_charges_may_be_stable": true, "transition_levels": [{"charges": "+1/-1", "above_valence_band_eV": 5.91, "below_conduction_band_eV": 2.89}], "formation_energy_with_fermi_level_at_valence_band_top_eV": {"+1": -2.74, "0": 3.18, "-1": 9.09}, "formation_energy_with_fermi_level_in_mid_gap_eV": 1.66, "growth_for_these_energies": {"favours_the_defect": "most", "chemical_potentials_from_elements_at_0_K_eV": {"H": -0.71}, "in_equilibrium_with": ["H₂ gas at 1000 K and 1 bar"]}, "capture_of_a_carrier": {"charge_before": -1, "captures": "hole", "zero_phonon_line_eV": 5.91, "relaxation_energy_eV": 3.31, "mean_phonon_energy_meV": 69, "huang_rhys_factor": 47.8, "classical_barrier_to_nonradiative_capture_eV": 0.51, "emission_peak_if_radiative_eV": 2.6, "emission_width_at_300_K_eV": 1.21}}, "ground_state": {"method": "r²SCAN", "program": "our DFT code", "energy_above_hull_meV_per_atom": 0, "magnetic_order": "none"}, "notes_on_the_results": {"notes": ["Aligned by the mean electrostatic potential, HSE06's valence-band top lies 1.43 eV below r²SCAN's, and its conduction-band bottom 0.39 eV above r²SCAN's, whose gap is 6.98 eV with the supercell's settings. Unless it is said below, a deep level stays put while those edges move, so its depth changes by that edge's shift.", "The level (+1/−1) takes more than one electron at once, but there the charge 0 lies 0.01 eV higher, so near that a negative U isn't shown.", "At a charge of +1, it has 2 F at 1.14 Å. At a charge of −1, it has 1 Be at 1.40 Å, and one Be atom has moved 1.1 Å towards it.", "At a charge of −1 the defect can capture a hole from the valence-band top, which frees 5.91 eV. The atoms then move, by 5.0 amu^½ Å in mass-weighted distance, and give 3.31 eV to phonons, so the emission peaks at 2.60 eV. Of that relaxation, 0.58 eV is the correction for the cell's size, mostly for the ions' polarisation beyond it. The motion and its forces are only those within the cell. By the forces that set off that motion, the phonons' mean energy is 69 meV, and so the Huang–Rhys factor is 48. That makes the band 1.13 eV wide at half its height in the cold, and 1.21 eV at 300 K. The two states' parabolas cross 0.51 eV up, which is the classical barrier to capture without light. Any error in HSE06's gap passes into these energies. This capture is at the level (0/−1), 5.91 eV above the valence-band top and 2.90 eV below the conduction-band bottom. That isn't among the levels above, since the state at a charge of 0 misses being stable by 0.01 eV where it comes nearest. In that state, with one unpaired electron and 78% of the atoms' spin on one H, it has 8 F at 2.42 to 2.95 Å, 2 Rb at 2.63 Å and 2 Be at 2.77 to 2.83 Å. Stiff modes rule the phonons' mean energy, so the Huang–Rhys factor is a lower bound. The hole is taken from its band's edge, though by this method it first traps itself in this crystal, by 1.62 eV, which would lower the zero-phonon line by as much. In our tests in GaN, this method's emission peaks were 0.15 to 0.9 eV too low.", "H₂ is taken as no richer than at 1000 K and 1 bar, and all else is at 0 K. Steam and hydrogen's other gaseous compounds are counted only as solids at 0 K, so in a crystal that hydrogen reduces easily the true formation energy is higher. With the Fermi level less than 2.74 eV above the valence-band top its energy is below zero, so it would form until it had pushed the Fermi level back."]}, "run_times": {"this_property": ["Our DFT code, r²SCAN single point (28 atoms, 48 k-points): 18 s on 4 vCPUs (Intel Xeon).", "Our DFT code, HSE06 single point with band energies (28 atoms, 18 k-points, bands at 1 k-point): 59 s on 16 vCPUs (Intel Xeon).", "Our DFT code, r²SCAN single point with band energies (28 atoms, 75 k-points, bands at 4 k-points): 26 s on 4 vCPUs (Intel Xeon).", "Our DFT code, r²SCAN DFPT Γ-point phonons, permittivity and Born charges with their ground state (28 atoms, 48 k-points, further k-points of its own for the field's response): 1.8 min on 16 vCPUs (Intel Xeon).", "pydefect, finite-size charge corrections, 14 runs: 2 to 4 s each on 4 vCPUs, summing to 36 s.", "Its runs, timed or not, include those on the perfect crystal, and any on an element, but not those behind its hull of competing phases."]}}